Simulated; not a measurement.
{"formula": "PbCd2UO6", "space_group": "R-3", "property": "refractive index and optical absorption", "method": {"name": "r²SCAN by independent particles, moved to HSE06's gap, without excitons, local fields, phonons or spin–orbit coupling", "program": "dft", "known_error": "In our tests on 54 crystals with direct gaps over 1.2 eV, it missed the refractive index measured below the gap by 3% on average, while Abbe numbers were about a quarter too high, and absorption near the edge was often only half the measured."}, "notes": ["With an empty 5f shell, the real absorption can begin far under HSE06's gap. UO₃'s begins about 1 eV under it (Wei et al., Chem. Sci. 16, 6744, 2025), and uranyl salts absorb from 2.5 eV (Skrodzki et al., Sci. Rep. 8, 11629, 2018), though our HSE06 gives UO₂F₂ a gap of 5.0 eV. If p, d or f levels of Pb and uranium form a band edge, spin–orbit coupling mixes them, which can brighten a weak or forbidden transition, though not one that parity forbids, and can shrink the spread between polarisations. r²SCAN misplaces the f levels of uranium, so the transitions from or to them are unreliable.", "The onsets share the error of HSE06's gap. In our three tests on gaps that end in an empty f level, HSE06 without spin–orbit coupling lay 0 to 1.1 eV above the measured optical gap.", "Coordinates of k are in the reciprocal axes of the conventional cell.", "The remaining notes are on the crystal's structure and ground state.", "Where empty 5f levels set the gap, that in r²SCAN can be far narrower than a hybrid functional's, and we haven't tested it against measurement.", "With spin–orbit coupling a gap in r²SCAN is usually too narrow, so it needn't be nearer the real one than the gap without."], "caution": "Some of these results are doubtful; see the notes after them.", "structure": {"cell": {"a": 5.935, "c": 15.229}, "sites": [["Pb", "3a", 0, 0, 0], ["Cd", "6c", 0, 0, 0.2857], ["U", "3b", 0, 0, 0.5], ["O", "18f", 0.0061, 0.2826, 0.4161]], "relaxed_in": "r²SCAN", "starting_structure": "a calculated one from the Alexandria database"}, "values": {"refractive_index_at_long_wavelengths": 2.19, "electronic_permittivity": 4.79, "refractive_index_at_589_nm": 2.27, "refractive_index_at_589_nm_by_polarisation": {"across c": 2.27, "along c": 2.28}, "birefringence_at_long_wavelengths": 0.007, "birefringence_at_589_nm": 0.013, "abbe_number": 18, "onset_of_direct_absorption_at_1_per_μm_eV": 3.67, "onset_above_band_gap_eV": 0.6, "onset_of_direct_absorption_at_10_per_μm_eV": 3.81, "direct_absorption_at_589_nm_per_μm": 0, "efficiency_of_an_ideal_solar_cell_0.5_μm_thick_by_direct_absorption_percent": 0.8}, "ground_state": {"method": "r²SCAN", "program": "dft", "energy_above_hull_meV_per_atom": 53, "magnetic_order": "none"}, "notes_on_the_results": {"notes": ["Every transition is moved up by 1.37 eV, which makes the least direct gap 3.11 eV, as in HSE06. The band gap in HSE06 is 3.06 eV, and without phonons nothing is absorbed between the two.", "The transition across r²SCAN's least direct gap, at the zone-boundary point k = (0, 0, 1.5), is forbidden or nearly so: its Kane energy 2|p|²/m is under 0.01 eV. The first transition at that point whose mean Kane energy is 1 eV or more lies 2.60 eV higher.", "Direct absorption that is under 1 per μm, but can still matter in a thick piece, begins at the least direct gap of 3.11 eV.", "Some polarisation reaches 1 per μm at 3.64 eV, and at 3.82 eV all of them do, a spread of 0.18 eV. By axis, it is first reached at 3.82 eV across c and 3.64 eV along c.", "Up to 10 eV, the mean ε₂, smoothed by 0.1 eV, has peaks of 2.9 at 4.1 eV, 7.2 at 4.9 eV and 6.7 at 7.4 eV.", "Sunlight (AM1.5G) offers 1.5 mA/cm² above the band gap of 3.06 eV, of which a film 500 nm thick on a mirror, with no reflection at its front, absorbs 0.3. With only the radiative loss of a perfect absorber with that gap, a film's efficiency would be 0.8%.", "Spin–orbit coupling, which is left out, narrows the least direct gap by 0.17 eV, and may move the onsets by as much."]}, "run_times": {"this_property": ["HSE06 single point with band energies (10 atoms, 4×4×4 k-mesh, bands at 2 k-points): 27 s on 16 vCPUs (AMD EPYC).", "r²SCAN single point with independent-particle optics (10 atoms, 5×5×5 k-mesh, 97 bands, k·p interpolation between the k-points): 62 s on 4 vCPUs (Intel Xeon).", "r²SCAN single point with independent-particle optics (10 atoms, 5×5×5 k-mesh, 1 k-point for the optics, 28 empty bands): 18 s on 4 vCPUs (Intel Xeon).", "Together these used 13 vCPU-minutes."]}}